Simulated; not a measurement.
{"formula": "Sc2FeRh5B2", "space_group": "P4/mbm", "property": "magnetocrystalline anisotropy and orbital moments", "method": {"name": "r²SCAN with spin–orbit coupling, in the projected form, by second variation, summed by tetrahedra, without the spins' canting", "program": "dft", "known_error": "On 20 ferromagnetic metals in our tests, given their measured structures and orders, it had the measured easy direction for 16 and the anisotropy constant within a factor of two for 10, but another order can reverse its sign. r²SCAN has no unique form for spins that can tilt. On 60 random magnets with small cells, in the DFT code but with smearing, older PAW data and coarser k-meshes, the spin–orbit part in its multicollinear form, which we trust less, differed from the projected form's by a median of 21%, and had the other sign for 6."}, "notes": ["The anisotropy is for 0 K, and includes the dipolar energy. We haven't tested the orbital moments against measurements.", "An element's sites are numbered as they come in the structure.", "The remaining notes are on the crystal's structure and ground state.", "r²SCAN can give a metal moments that are too large, or that the real one lacks, and can choose the wrong order."], "values": {"anisotropy_constant_MJ_per_m3": -0.63, "anisotropy_energy_meV_per_magnetic_atom": -0.52, "easy_plane_at_right_angles_to": "c", "direction_is_clear_of_the_k_point_error": true, "field_that_turns_it_out_of_the_plane_T": 3.7, "spin_magnetisation_T": 0.42, "orbital_moments_μB": {"spins along c": {"Sc": -0.004, "Fe": 0.053, "Rh1": 0.003, "Rh2": 0.017}, "spins along a": {"Sc": -0.006, "Fe": 0.055, "Rh1": 0.004, "Rh2": 0.021}}}, "measured": ["Measured: saturation moment per atom 0.33 μB (ordered Ti3Co5B2 type, maximum measured value)."], "structure": {"cell": {"a": 9.262, "c": 3.053}, "sites": [["Sc", "4g", 0.1749, 0.6749, 0], ["Fe", "2a", 0, 0, 0], ["Rh", "2c", 0, 0.5, 0.5], ["Rh", "8j", 0.0706, 0.2156, 0.5], ["B", "4g", 0.3756, 0.8756, 0]], "relaxed_in": "r²SCAN", "starting_structure": "a measured one from the Crystallography Open Database"}, "ground_state": {"method": "r²SCAN", "program": "dft", "energy_above_hull_meV_per_atom": 0, "magnetic_order": "ferromagnetic"}, "notes_on_the_results": {"notes": ["Spin–orbit coupling is added to the collinear state by second variation. In r²SCAN the spin moments within atomic spheres are Sc −0.05, Fe 3.47, Rh1 0.11, Rh2 0.35 μB. The magnetic atoms are taken to be those of Fe.", "The spins lie in the plane at right angles to c. Along c they cost 0.52 meV per magnetic atom more, so K = −0.63 MJ/m³, to within about 0.01 from the k-points and how they are summed.", "In meV per magnetic atom, the energy along a less that along c is made of −0.56 from spin–orbit coupling in second variation with smearing, −0.02 from removing the smearing and +0.07 from the dipolar fields between the atoms (without a sample's shape). Half the change in each element's spin–orbit energy is Sc −0.01, Fe −0.08, Rh −0.47, B +0.00. That splits what two elements cause together equally between them, and would add up to the first part if second order were exact.", "Orbital moments are means over a site's atoms, projected on orthogonalised (Löwdin) atomic orbitals, in second variation, and positive where parallel to the atom's spin.", "As a magnet it has no easy axis, and so no magnetic hardness.", "The dipolar part is summed over the spin density of the run without spin–orbit coupling. It leaves out each atom's field on itself, taking an atom to be all the points that lie nearest to it.", "In its projected form, r²SCAN sees the spin density only along the direction that is being tested, so a tilt of the spins away from that direction has no exchange field. Symmetry lets the spins cant when they lie along some of these directions. The projected form leaves out the energy of that canting, which can exceed the whole anisotropy, and reverse its sign.", "The finest k-mesh has 1,296 points. The directions' energies are summed on it by tetrahedra, which have no smearing but converge more slowly with the k-mesh. The density, the spin and orbital moments and the elements' shares have a Gaussian smearing of 0.1 eV. The PAW data and the cutoff, of 561 eV, are the defaults of the DFT code."]}, "run_times": {"this_property": ["r²SCAN single point (20 atoms, 162 k-points, spin-polarised): 44 s on 8 vCPUs (Intel Xeon).", "NumPy and SciPy, dipolar sum over the spin density: 14 s on 8 vCPUs (Intel Xeon).", "r²SCAN single point with force-theorem magnetic anisotropy, continued from the converged state (20 atoms, 162 k-points, 1,296-point k-mesh for the non-self-consistent bands, spin-polarised): 8.0 min on 8 vCPUs (Intel Xeon).", "Together these used 71 vCPU-minutes."]}}